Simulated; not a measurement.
{"formula": "AgScSi2O6", "space_group": "C2/c", "property": "refractive index and optical absorption", "method": {"name": "r²SCAN by independent particles, moved to HSE06's gap, without excitons, local fields, phonons or spin–orbit coupling", "program": "dft", "known_error": "In our tests on 54 crystals with direct gaps over 1.2 eV, it missed the refractive index measured below the gap by 3% on average, while Abbe numbers were about a quarter too high, and absorption near the edge was often only half the measured."}, "notes": ["The remaining notes are on the crystal's structure and ground state.", "r²SCAN puts Cu's and Ag's filled d levels too high, so such a compound's gap is typically 0.8 to 1.5 eV too narrow, and can close."], "values": {"refractive_index_at_long_wavelengths": 1.78, "electronic_permittivity": 3.17, "refractive_index_at_589_nm": 1.8, "refractive_index_at_589_nm_by_polarisation": {"at 27° from c": 1.78, "along b": 1.8, "at 44° from a": 1.82}, "birefringence_at_long_wavelengths": 0.03, "birefringence_at_589_nm": 0.032, "abbe_number": 53, "onset_of_direct_absorption_at_1_per_μm_eV": 5.57, "onset_above_band_gap_eV": 0.83, "onset_of_direct_absorption_at_10_per_μm_eV": 6.15, "direct_absorption_at_589_nm_per_μm": 0, "efficiency_of_an_ideal_solar_cell_0.5_μm_thick_by_direct_absorption_percent": 0.0}, "structure": {"cell": {"a": 9.918, "b": 9.191, "c": 5.36, "beta": 106.77}, "sites": [["Ag", "4e", 0, 0.2037, 0.25], ["Sc", "4e", 0, 0.6081, 0.25], ["Si", "8f", 0.2095, 0.0848, 0.7636], ["O", "8f", 0.1195, 0.4293, 0.1404], ["O", "8f", 0.1447, 0.2454, 0.7072], ["O", "8f", 0.1505, 0.0075, 0.989]], "relaxed_in": "r²SCAN", "starting_structure": "a guess, made by putting other elements into another crystal's structure, and relaxing or resizing it with learned potentials"}, "ground_state": {"method": "r²SCAN", "program": "dft", "energy_above_hull_meV_per_atom": 6, "magnetic_order": "none"}, "notes_on_the_results": {"notes": ["Every transition is moved up by 1.27 eV, which makes the least direct gap 4.83 eV, as in HSE06. The band gap in HSE06 is 4.74 eV, and without phonons nothing is absorbed between the two.", "The transition across r²SCAN's least direct gap, at Γ, is forbidden or nearly so: its Kane energy 2|p|²/m is under 0.01 eV. The first transition at that point whose mean Kane energy is 1 eV or more lies 1.84 eV higher.", "Direct absorption that is under 1 per μm, but can still matter in a thick piece, begins at the least direct gap of 4.83 eV.", "Some polarisation reaches 1 per μm at 5.40 eV, and at 5.70 eV all of them do, a spread of 0.30 eV. The first polarisation lies at 36° from c and the last along b, 90° apart.", "Up to 12 eV, the mean ε₂, smoothed, has peaks of 0.78 at 6.3 eV and 3.6 at 11.1 eV.", "The onsets share the error of HSE06's gap. In our tests on crystals other than halides to which it gave 4 to 6 eV, HSE06 missed 14 measured band gaps by 0.4 eV on average, nearly always too narrow, and 28 edges of absorption by as much, either way."]}, "run_times": {"this_property": ["HSE06 single point with band energies (20 atoms, 24 k-points, bands at 3 k-points): 17 s on 16 vCPUs (AMD EPYC).", "r²SCAN single point with independent-particle optics, 2 runs (20 atoms, 75 k-points): 20 s (1 k-point for the optics, 43 empty bands) and 8.4 min (64 empty bands) on 4 vCPUs (AMD EPYC).", "Together these used 39 vCPU-minutes."]}}